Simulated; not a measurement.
{"material": "amorphous SiO₂/largely crystalline HfO₂ with an oxide layer of 75% Mg and 25% Ba", "family": "dipole layers between amorphous silica and largely crystalline hafnia", "design": {"dopant": "Mg", "codopant": "Ba", "share": 25}, "added_cations_1e14_per_cm2": {"Ba": 1.81, "Mg": 5.44}, "method": "Learned potentials made this structure. NEP89 quenched the two films, and PET-MAD relaxed them, and then, with every mass set to 25 u, melted the middle of the stack at 5000 K, held it at 3200 K for 4.5 ps, cooled it to 1400 K in 9 ps and then to 100 K, and relaxed it. r²SCAN at 500 eV (PAW, Γ point, dipole correction) then relaxed it for up to 12 steps, towards 0.12 eV/Å. Atoms tagged 0 stayed where the potentials put them, and those tagged 2 moved as one body. The undoped stacks' and crystalline oxides' values were calculated beforehand in the DFT code, with the same PAW files. A threshold shift is the vacuum step of a blank, which is the same stack with a layer of HfO₂, less this stack's.", "check_against_measurements": "This method missed its check: for six elements, differences between mean shifts were 0.32 V off, where 0.25 was allowed and predicting no change gives 0.44. That supports a large change's direction, and not its size. The other quantities are unchecked. No measured shift was compared for Ba.", "limits": "There is no silicon channel, gate metal or fixed charge, and the layer was put at the interface by hand. The potentials have no explicit long-range electrostatics. PET-MAD's energies favour large dipoles more than r²SCAN's do, so it probably exaggerates differences between layers. The slab's free faces can set its gap. The melt's height is fixed by an assumed volume for each oxide, which the added thickness mostly repeats.", "note": "This is one small glass. Its step scatters from glass to glass by 0.6 to 1.2 V, depending on the layer, so only the mean of many is a prediction. A state's shares are as the DFT code divides it among the atoms, and another division would give other shares.", "zero_of_the_shifts": "The blank only adds HfO₂ to HfO₂, which should shift nothing, yet its vacuum step lies 0.26 ± 0.05 V from that of the stack with no layer, for an unknown cause. So the zero of these shifts is unsure by about that much, and those from the blank were mostly more negative than the measured ones.", "threshold_shift_of_all_cells_V": {"mean": -0.705, "standard_error": 0.079, "cells": 128, "mean_from_the_stack_with_no_layer": -0.441}, "r2SCAN": {"vacuum_step_hafnia_less_silica_eV": -1.842, "slab_gap_eV": 3.501, "highest_filled_state_shares": {"Si": 0.0, "O": 0.93, "Hf": 0.06, "Ba": 0.0, "Mg": 0.01}, "lowest_empty_state_shares": {"Si": 0.0, "O": 0.43, "Hf": 0.57, "Ba": 0.0, "Mg": 0.0}, "threshold_shift_V": 0.298, "largest_force_left_eV_per_angstrom": 0.105, "dopants": {"Ba": {"effective_coordination_number": 5.95, "oxygen_bond_angstrom": 2.747, "share_of_its_oxygens_on_Si": 0.62, "share_of_its_oxygens_on_Hf": 0.54}, "Mg": {"effective_coordination_number": 3.96, "oxygen_bond_angstrom": 1.996, "share_of_its_oxygens_on_Si": 0.43, "share_of_its_oxygens_on_Hf": 0.67}}, "Si_O_Si_bridges": 42, "oxygens_on_one_Si": 12, "O_O_bonds": 0}, "structure_from_the_learned_potentials": {"cell_angstrom": [10.5, 10.5, 28.0], "elements": "Si O Si Si Si O O O O Si O O Si O O O O O Si O O Si O O Si Si O Si O Si O O O O Si O O Si O Si O O O Si Si O Si Si Si O Si O O O Si O O O O O O O O Si O O O O O Si O O Hf O Hf O O O O O O Hf O O O Hf Hf O Hf O O Hf Hf Hf O O Hf O Hf O O Hf Hf Hf O Hf O O O Hf O O Hf Hf Hf O O O O O O Hf O O Hf O O O O O O O O O O Hf O O Hf Hf O O O O O Ba Mg Ba Mg Mg O O Mg O O O Mg O O Mg", "tags": "0000100111000100000111001101100111011011100001101100001110011011110010002212121222122121222221112111211221222211221221211221112222211111121111111111111111111111", "positions_angstrom": [[8.664, 9.329, 6.086], [10.185, 8.838, 6.025], [7.684, 6.596, 5.939], [7.259, 2.282, 8.364], [8.809, 8.745, 11.05], [2.057, 10.131, 6.007], [5.978, 1.662, 7.571], [2.88, 5.18, 10.924], [1.019, 6.578, 12.013], [2.808, 2.401, 8.906], [9.453, 3.037, 5.092], [3.985, 9.291, 7.482], [4.941, 5.082, 6.112], [0.611, 0.224, 9.697], [10.035, 4.465, 7.341], [1.264, 8.725, 8.07], [8.048, 9.364, 7.606], [1.68, 3.224, 8.138], [7.469, 8.053, 8.405], [3.715, 9.998, 12.548], [3.639, 7.22, 9.258], [3.732, 9.847, 14.199], [6.226, 5.941, 5.596], [8.746, 0.332, 5.475], [5.312, 4.375, 9.029], [3.969, 6.315, 10.579], [8.416, 2.32, 7.249], [8.357, 1.413, 11.026], [4.194, 3.191, 9.241], [5.539, 1.998, 6.025], [4.389, 0.881, 5.755], [8.771, 8.012, 12.487], [10.182, 8.393, 10.238], [7.682, 1.331, 9.552], [3.386, 0.126, 6.796], [2.155, 2.105, 10.363], [0.552, 4.951, 9.817], [2.026, 5.938, 5.959], [1.119, 1.046, 12.424], [3.631, 8.984, 11.308], [6.79, 3.744, 8.9], [6.88, 1.986, 5.102], [7.811, 8.13, 5.337], [4.512, 8.522, 8.783], [0.859, 4.606, 8.255], [9.86, 2.125, 10.903], [0.785, 1.317, 10.891], [1.22, 8.806, 6.449], [1.254, 5.202, 11.291], [5.291, 5.404, 10.293], [9.922, 4.499, 5.712], [8.8, 5.603, 5.316], [1.813, 5.718, 7.56], [5.887, 7.891, 8.264], [0.191, 7.125, 16.356], [1.047, 4.069, 12.442], [4.16, 7.468, 11.745], [4.932, 5.23, 7.715], [3.539, 5.602, 5.493], [2.151, 8.937, 10.681], [2.827, 8.657, 14.706], [0.9, 5.006, 5.196], [4.614, 9.483, 10.097], [0.95, 9.152, 9.61], [7.706, 8.153, 10.0], [8.62, 10.324, 11.357], [4.967, 3.49, 5.801], [1.839, 7.519, 5.706], [5.304, 9.788, 14.608], [8.409, 1.913, 5.678], [7.998, 6.759, 7.553], [3.024, 1.074, 8.04], [6.241, 5.242, 21.382], [7.353, 3.492, 21.092], [3.948, 10.282, 18.861], [10.074, 10.489, 20.894], [1.524, 3.018, 14.817], [7.683, 1.743, 22.906], [9.086, 2.401, 14.474], [4.874, 1.739, 22.858], [10.073, 3.485, 20.89], [3.577, 10.489, 22.481], [5.373, 0.104, 17.563], [2.105, 10.488, 21.089], [7.354, 10.494, 21.092], [0.138, 10.249, 18.27], [0.989, 1.739, 21.371], [3.759, 5.454, 18.974], [0.991, 8.739, 21.374], [2.433, 8.74, 22.904], [2.432, 1.742, 22.897], [8.829, 3.489, 22.479], [0.991, 5.238, 21.372], [0.282, 3.391, 18.68], [6.064, 2.664, 18.954], [6.703, 4.951, 14.267], [6.242, 8.743, 21.38], [0.245, 6.569, 14.835], [8.961, 6.692, 19.088], [6.919, 2.694, 16.273], [4.825, 10.492, 20.898], [5.467, 6.814, 18.289], [2.274, 6.777, 18.84], [8.828, 10.491, 22.481], [7.685, 5.24, 22.908], [2.162, 1.924, 16.28], [10.127, 1.74, 22.85], [4.875, 5.241, 22.857], [2.103, 6.989, 21.09], [6.239, 1.742, 21.381], [3.513, 1.633, 19.243], [4.231, 2.574, 16.629], [3.577, 6.988, 22.482], [3.575, 3.489, 22.481], [7.212, 9.536, 17.744], [10.072, 6.988, 20.89], [4.875, 8.739, 22.854], [3.714, 8.077, 18.159], [2.432, 5.239, 22.903], [8.762, 8.548, 18.776], [6.032, 8.709, 19.28], [8.831, 6.99, 22.482], [7.685, 8.746, 22.908], [8.748, 0.415, 18.041], [4.268, 3.329, 18.627], [0.659, 1.549, 19.299], [4.824, 6.99, 20.897], [10.127, 5.237, 22.847], [4.824, 3.489, 20.899], [2.104, 3.491, 21.086], [10.127, 8.734, 22.85], [1.695, 6.753, 16.945], [5.504, 5.04, 17.169], [0.669, 5.392, 19.287], [2.347, 10.411, 17.566], [5.219, 4.202, 15.302], [1.968, 3.419, 17.668], [7.353, 6.993, 21.098], [5.575, 1.101, 15.677], [8.735, 1.742, 16.301], [9.561, 6.383, 17.243], [9.105, 3.36, 17.686], [5.521, 2.452, 14.17], [1.122, 8.57, 19.266], [6.556, 7.782, 16.899], [6.659, 7.521, 14.116], [2.342, 8.715, 16.532], [3.486, 2.603, 12.598], [0.199, 2.492, 13.408], [7.166, 3.888, 17.904], [7.425, 0.135, 15.918], [0.211, 8.759, 16.575], [10.488, 7.523, 13.187], [3.364, 0.796, 14.909], [7.163, 5.688, 19.061], [0.27, 1.206, 16.68], [1.682, 4.996, 14.27], [7.461, 2.23, 12.013], [3.638, 4.856, 14.406], [7.408, 3.14, 13.671]]}, "structure_after_r2SCAN": {"cell_angstrom": [10.5, 10.5, 28.0], "elements": "Si O Si Si Si O O O O Si O O Si O O O O O Si O O Si O O Si Si O Si O Si O O O O Si O O Si O Si O O O Si Si O Si Si Si O Si O O O Si O O O O O O O O Si O O O O O Si O O Hf O Hf O O O O O O Hf O O O Hf Hf O Hf O O Hf Hf Hf O O Hf O Hf O O Hf Hf Hf O Hf O O O Hf O O Hf Hf Hf O O O O O O Hf O O Hf O O O O O O O O O O Hf O O Hf Hf O O O O O Ba Mg Ba Mg Mg O O Mg O O O Mg O O Mg", "tags": "0000100111000100000111001101100111011011100001101100001110011011110010002212121222122121222221112111211221222211221221211221112222211111121111111111111111111111", "positions_angstrom": [[8.664, 9.329, 6.086], [10.185, 8.838, 6.025], [7.684, 6.596, 5.939], [7.259, 2.282, 8.364], [8.81, 8.723, 11.041], [2.057, 10.131, 6.007], [5.978, 1.662, 7.571], [2.874, 5.149, 10.88], [1.017, 6.568, 11.94], [2.809, 2.402, 8.9], [9.453, 3.037, 5.092], [3.985, 9.291, 7.482], [4.941, 5.082, 6.112], [0.593, 0.217, 9.654], [10.035, 4.465, 7.341], [1.264, 8.725, 8.07], [8.048, 9.364, 7.606], [1.68, 3.224, 8.138], [7.469, 8.053, 8.405], [3.702, 9.959, 12.53], [3.634, 7.217, 9.245], [3.747, 9.712, 14.161], [6.226, 5.941, 5.596], [8.746, 0.332, 5.475], [5.315, 4.371, 9.022], [3.953, 6.293, 10.554], [8.416, 2.32, 7.249], [8.36, 1.377, 10.997], [4.197, 3.185, 9.23], [5.539, 1.998, 6.025], [4.389, 0.881, 5.755], [8.78, 7.97, 12.47], [10.169, 8.38, 10.211], [7.691, 1.3, 9.524], [3.386, 0.126, 6.796], [2.146, 2.086, 10.346], [0.527, 4.916, 9.813], [2.026, 5.938, 5.959], [1.112, 0.974, 12.377], [3.609, 8.951, 11.287], [6.796, 3.74, 8.907], [6.88, 1.986, 5.102], [7.811, 8.13, 5.337], [4.512, 8.522, 8.783], [0.859, 4.606, 8.255], [9.854, 2.102, 10.878], [0.775, 1.293, 10.853], [1.22, 8.806, 6.449], [1.256, 5.167, 11.271], [5.294, 5.403, 10.286], [9.922, 4.499, 5.712], [8.8, 5.603, 5.316], [1.813, 5.718, 7.56], [5.887, 7.891, 8.264], [0.201, 6.95, 16.294], [1.069, 4.03, 12.425], [4.139, 7.438, 11.73], [4.932, 5.23, 7.715], [3.539, 5.602, 5.493], [2.133, 8.93, 10.666], [2.83, 8.518, 14.639], [0.9, 5.006, 5.196], [4.606, 9.475, 10.1], [0.934, 9.146, 9.596], [7.695, 8.141, 10.001], [8.629, 10.298, 11.353], [4.967, 3.49, 5.801], [1.839, 7.519, 5.706], [5.32, 9.629, 14.55], [8.409, 1.913, 5.678], [7.998, 6.759, 7.553], [3.024, 1.074, 8.04], [6.279, 5.04, 21.314], [7.391, 3.29, 21.023], [3.977, 10.092, 18.796], [10.112, 10.287, 20.826], [1.551, 2.881, 14.782], [7.722, 1.54, 22.837], [9.111, 2.262, 14.44], [4.913, 1.537, 22.789], [10.111, 3.282, 20.822], [3.615, 10.287, 22.412], [5.397, -0.081, 17.501], [2.143, 10.286, 21.02], [7.392, 10.292, 21.024], [0.174, 10.066, 18.206], [1.027, 1.537, 21.303], [3.788, 5.266, 18.92], [1.029, 8.537, 21.305], [2.471, 8.538, 22.835], [2.47, 1.54, 22.829], [8.867, 3.287, 22.41], [1.029, 5.036, 21.304], [0.299, 3.195, 18.619], [6.106, 2.496, 18.881], [6.715, 4.816, 14.25], [6.28, 8.541, 21.312], [0.253, 6.408, 14.77], [8.993, 6.496, 19.029], [6.948, 2.516, 16.216], [4.863, 10.29, 20.829], [5.497, 6.634, 18.214], [2.299, 6.58, 18.774], [8.866, 10.289, 22.412], [7.724, 5.038, 22.84], [2.189, 1.766, 16.227], [10.165, 1.538, 22.782], [4.913, 5.038, 22.788], [2.141, 6.787, 21.022], [6.277, 1.54, 21.313], [3.558, 1.44, 19.179], [4.255, 2.414, 16.58], [3.616, 6.786, 22.414], [3.613, 3.287, 22.412], [7.237, 9.348, 17.662], [10.11, 6.786, 20.822], [4.913, 8.537, 22.785], [3.74, 7.881, 18.096], [2.47, 5.037, 22.834], [8.776, 8.336, 18.711], [6.068, 8.523, 19.212], [8.869, 6.787, 22.413], [7.723, 8.543, 22.839], [8.782, 0.22, 17.979], [4.305, 3.148, 18.578], [0.688, 1.359, 19.24], [4.862, 6.787, 20.829], [10.165, 5.035, 22.779], [4.862, 3.287, 20.83], [2.142, 3.289, 21.017], [10.165, 8.532, 22.781], [1.704, 6.57, 16.882], [5.53, 4.862, 17.118], [0.695, 5.194, 19.22], [2.371, 10.222, 17.509], [5.227, 4.05, 15.258], [1.998, 3.235, 17.637], [7.391, 6.791, 21.029], [5.604, 0.939, 15.631], [8.762, 1.562, 16.245], [9.574, 6.197, 17.175], [9.131, 3.171, 17.63], [5.532, 2.305, 14.135], [1.162, 8.374, 19.198], [6.56, 7.605, 16.815], [6.673, 7.372, 14.022], [2.368, 8.526, 16.478], [3.504, 2.474, 12.565], [0.213, 2.418, 13.376], [7.199, 3.723, 17.822], [7.453, -0.042, 15.858], [0.222, 8.58, 16.511], [10.489, 7.445, 13.166], [3.387, 0.642, 14.89], [7.192, 5.503, 18.998], [0.302, 1.035, 16.624], [1.711, 4.872, 14.252], [7.458, 2.199, 11.975], [3.659, 4.72, 14.365], [7.436, 3.022, 13.668]]}, "run_times": ["melt and quench of 2 cells with the learned potential PET-MAD, 64 runs (160 atoms): 1,922 to 4,741 s each on 4 vCPUs (AMD EPYC, Intel Xeon).", "r²SCAN relaxation, 128 runs (160 atoms): 96 to 1,049 s each on 16 vCPUs (AMD EPYC, Intel Xeon).", "HSE06 single point, 4 runs (160 atoms): 416 to 700 s each on 16 vCPUs (AMD EPYC, Intel Xeon)."]}